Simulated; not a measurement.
{"guest": "Ta", "face": "γ-TiAl(110)", "about": "Ta in place of Al, from the face inwards. That bears on whether it gathers at the face of a growing film of TiAl, or is buried in it. The face was cut from the crystal with a = 2.81, c = 4.06 Å, with Al outermost. Its indices are those of the usual four-atom cell, whose a is √2 times that one. In r²SCAN+rVV10 a thinner clean slab has a lower magnetic state, which isn't used.", "method": "Plane-wave PAW DFT in VASP 6.6.1, with its usual datasets at 450 eV. rev-vdW-DF2 made the structures, from the proposals of the learned potential PET-MAD. RPBE, BEEF-vdW and r²SCAN+rVV10 are single points on those, with all lengths scaled to each one's own lattice. The face is an ideal one, in a small cell with no other defect, and energies are electronic unless they say otherwise. The slab is Al30Ti24, 11.2 Å thick with its lowest 18 atoms held, in a cell of 0.68 nm² by 24.7 Å. Its k-mesh is 3×3 for structures and 4×4 shifted for energies, which are extrapolated from a Gaussian smearing of 0.2 eV, and have a dipole correction. The slab's runs have no spin, and each state was tested for a magnet from one start in rev-vdW-DF2. Against rev-vdW-DF2's, lengths are +1.2% in RPBE, +0.4% in BEEF-vdW, +0.0% in r²SCAN+rVV10. The guest is counted from solid Ta, and the atom that it replaces from solid Al, which needn't be in equilibrium with this compound.", "search": "One Al atom was replaced in each of 3 of its planes. At each site, PET-MAD relaxed 32 starts up to 1.5 Å off the site, and DFT the lowest one or two that stayed within 2.4 Å of it and left the other atoms on theirs. Any structure in which whole planes of the film had slid was set aside, even if lower, since these values are for the unfaulted film. The guest may be lower between the atoms, on top of the face, or where a neighbour has filled the site, none of which is sought here, and nor is any barrier.", "known_errors": ["Our check against measurements, mostly quoted ones, had only lone atoms in pure metals, with no halogen and only two on a lattice site. It added the interstitials' zero-point energies. For the deepest H's energy against the enthalpy of solution in the bulk, in 14 cases (H), rev-vdW-DF2 was off by a mean 0.11 eV (24% of their mean size), and by 21% in the changes between them, which met our mark. The first figure is 42% in RPBE, 52% in BEEF-vdW and 23% in r²SCAN+rVV10. For the face's state against the deepest, beside the enthalpy of segregation, in 15 cases (C, S, Si and H), rev-vdW-DF2 was off by a mean 0.29 eV (23% of their mean size), and by 56% in the changes between them, which missed our mark. The first figure is 25% in RPBE, 25% in BEEF-vdW and 30% in r²SCAN+rVV10. Those on a lattice site were off by 0.70 eV (50%) and 0.75 eV (79%), against measurements that we had marked beforehand as weak.", "In random samples, the differences between a case's states and tops moved by a mean 0.01 eV (1% of their mean size) and at most 0.10 eV, in 174 cases, with two more k-points each way in rev-vdW-DF2. Lone atoms' formation energies then moved by a mean 0.01 eV (1% of their mean size) and at most 0.14 eV, in 171 cases. The Bader charges' grid wasn't tested.", "Our DFT code, a second code with its own datasets, differed on the energies between states and tops by a mean 0.02 eV (1% of their mean size) and at most 0.14 eV, in 122 cases, and in r²SCAN+rVV10 by a mean 0.02 eV (1% of their mean size) and at most 0.15 eV, in 122 cases. It didn't repeat the formation energies.", "On lattice sites, a larger slab moved those differences in rev-vdW-DF2 by a mean 0.11 eV (13% of their mean size) and at most 0.53 eV, in 18 cases, and the formation energies by a mean 0.09 eV (5% of their mean size) and at most 0.59 eV, in 20 cases.", "Between the atoms, a larger slab moved those differences in rev-vdW-DF2 by a mean 0.08 eV (4% of their mean size) and at most 0.37 eV, in 9 cases, and the formation energies by a mean 0.05 eV (4% of their mean size) and at most 0.20 eV, in 9 cases.", "With three times the starts, on the same potential, 1 of 119 states and 1 of 15 tops were new or over 0.05 eV lower."], "sites": [{"site_under_the_outermost_atoms_Å": 0.0, "the_guest_lies": "in the site", "formation_energy_eV": {"rev-vdW-DF2": 1.79, "RPBE": 1.62, "BEEF-vdW": 1.72, "r²SCAN+rVV10": 1.91, "range": "0.29 eV, 16% of their mean size", "signs": "agree"}, "energy_over_that_at_5.5_Å_eV": {"rev-vdW-DF2": 0.75, "RPBE": 0.61, "BEEF-vdW": 0.64, "r²SCAN+rVV10": 0.69, "range": "0.14 eV, 21% of their mean size", "signs": "agree"}, "in_rev-vdW-DF2": {"move_off_the_site_Å": 0.03, "height_over_the_clean_face's_outermost_atoms_Å": 0.03, "nearest_neighbours_Å": {"Ti": [2.7, 2.7, 2.73, 2.73], "Al": [2.75, 2.83, 2.84]}, "bader_charge_e": -0.83, "largest_move_of_a_film_atom_Å": 0.12, "it_and_its_neighbours_Å": "Ta 0.00 0.00 0.03; Ti 2.27 -0.68 -1.27; Ti -2.27 0.68 -1.27; Ti 1.39 1.94 -1.29; Ti -1.39 -1.94 -1.30; Al 0.00 0.00 -2.72; Al 0.91 -2.68 0.02; Al -0.92 2.68 0.02"}}, {"site_under_the_outermost_atoms_Å": 2.7, "the_guest_lies": "in the site", "formation_energy_eV": {"rev-vdW-DF2": 1.14, "RPBE": 1.08, "BEEF-vdW": 1.17, "r²SCAN+rVV10": 1.28, "range": "0.20 eV, 17% of their mean size", "signs": "agree"}, "energy_over_that_at_5.5_Å_eV": {"rev-vdW-DF2": 0.1, "RPBE": 0.08, "BEEF-vdW": 0.09, "r²SCAN+rVV10": 0.07, "range": "0.03 eV, of values near zero", "signs": "agree"}, "in_rev-vdW-DF2": {"move_off_the_site_Å": 0.01, "height_over_the_clean_face's_outermost_atoms_Å": -2.73, "nearest_neighbours_Å": {"Ti": [2.79, 2.79, 2.81, 2.82, 2.84, 2.84, 2.84, 2.84], "Al": [2.83, 2.83, 2.83, 2.83]}, "bader_charge_e": -1.09, "largest_move_of_a_film_atom_Å": 0.1, "it_and_its_neighbours_Å": "Ta 0.00 0.00 -2.73; Ti 2.31 -0.69 -4.13; Ti -2.31 0.69 -4.13; Ti -1.42 -1.98 -4.14; Ti 1.41 1.98 -4.15; Al 0.92 -2.67 -2.70; Al 0.00 0.00 -5.55; Al -0.92 2.67 -2.70; Al 0.00 0.00 0.10; Ti -2.34 0.69 -1.28; Ti 1.43 1.98 -1.28; Ti 2.35 -0.69 -1.28; Ti -1.43 -1.99 -1.28"}}, {"site_under_the_outermost_atoms_Å": 5.5, "the_guest_lies": "in the site", "formation_energy_eV": {"rev-vdW-DF2": 1.04, "RPBE": 1.01, "BEEF-vdW": 1.08, "r²SCAN+rVV10": 1.22, "range": "0.21 eV, 19% of their mean size", "signs": "agree"}, "in_rev-vdW-DF2": {"move_off_the_site_Å": 0.03, "height_over_the_clean_face's_outermost_atoms_Å": -5.51, "nearest_neighbours_Å": {"Ti": [2.79, 2.79, 2.8, 2.8, 2.81, 2.81, 2.81, 2.81], "Al": [2.83, 2.83, 2.84, 2.84]}, "bader_charge_e": -1.1, "largest_move_of_a_film_atom_Å": 0.07, "it_and_its_neighbours_Å": "Ta 0.00 0.00 -5.51; Ti 2.32 -0.69 -4.12; Ti -2.32 0.69 -4.12; Ti -2.32 0.68 -6.91; Ti 2.32 -0.69 -6.91; Ti -1.42 -1.98 -4.11; Ti 1.42 1.98 -6.92; Ti 1.42 1.98 -4.11; Ti -1.42 -1.98 -6.92; Al -0.92 2.68 -5.52; Al 0.92 -2.68 -5.52; Al 0.00 0.00 -2.68; Al 0.00 0.00 -8.35"}}], "run_times": ["rev-vdW-DF2 single points on a crystal at several volumes in VASP, 3 runs (1 to 2 atoms): 267 to 398 s each on 16 vCPUs (AMD EPYC, Intel Xeon).", "RPBE single points on a crystal at several volumes in VASP, 3 runs (1 to 2 atoms): 19 to 44 s each on 16 vCPUs (AMD EPYC).", "BEEF-vdW single points on a crystal at several volumes in VASP, 3 runs (1 to 2 atoms): 256 to 386 s each on 16 vCPUs (AMD EPYC, Intel Xeon).", "r²SCAN+rVV10 single points on a crystal at several volumes in VASP, 3 runs (1 to 2 atoms): 97 to 143 s each on 16 vCPUs (AMD EPYC).", "a search with the learned potential PET-MAD, 4 runs (54 atoms): 42 to 61 s each on 16 vCPUs (AMD EPYC).", "rev-vdW-DF2 relaxation of a slab in VASP, with the learned potential PET-MAD choosing the steps, 5 runs (54 atoms): 562 to 751 s each on 16 vCPUs (AMD EPYC, Intel Xeon).", "rev-vdW-DF2 single point on a slab in VASP, with Bader's charges by critic2, 4 runs (54 atoms): 517 to 1,184 s each on 16 vCPUs (AMD EPYC, Intel Xeon).", "RPBE, BEEF-vdW and r²SCAN+rVV10 single points on a slab in VASP, 4 runs (54 atoms): 2,292 to 3,336 s each on 16 vCPUs (AMD EPYC, Intel Xeon).", "rev-vdW-DF2 test for spin in VASP, 4 runs (54 atoms): 1,442 to 2,135 s each on 16 vCPUs (AMD EPYC, Intel Xeon)."]}